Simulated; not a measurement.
{"formula": "Pd3AuGa", "space_group": "P-1", "property": "relaxed structure and formation energy", "method": {"name": "r²SCAN", "program": "dft", "known_error": "On alloys and other crystals with few anions or none in our tests, it missed measured formation enthalpies by 0.05 eV per atom and volumes by 1.5% on average. Its competing phases and elements may have used any of our builds. Put on one zero, their energies agreed within 0.13 meV per atom in nine of ten, but about one magnetic run in fifty ended in another state."}, "notes": ["A learned potential took the relaxation's first steps, and DFT finished it. No distortion of lower symmetry was looked for, except any that an order of spins or orbitals brings, so the crystal may be unstable against one.", "The values with spin–orbit coupling rest on a further run, with no atom moved. All the others leave it out.", "The hull is built from a list of measured and predicted phases of these elements, in the same method. Most of those were relaxed by a learned potential and then loosely by DFT, which in a few left the potential's cell as it was.", "In our tests the cohesive energies of 22 transition metals missed by 0.4 eV per atom on average, and a compound carries its elements' errors in proportion.", "The states at the Fermi level are averaged over about 0.1 eV.", "A label such as Pd1 counts that element's sites, in the structure's order.", "The formation energy is relative to fcc Pd (ferromagnetic in r²SCAN, unlike the real metal; the moments lower that metal by about 10 meV per Pd atom), fcc Au and α-Ga.", "Our list of phases has no other structure of this formula, so none was compared."], "structure": {"cell": {"a": 4.793, "b": 4.814, "c": 7.308, "alpha": 78.23, "beta": 76.24, "gamma": 71.66}, "sites": [["Pd", "2i", 0.0288, 0.272, 0.3852], ["Pd", "2i", 0.1939, 0.1952, 0.9936], ["Pd", "2i", 0.4639, 0.2282, 0.6017], ["Au", "2i", 0.4148, 0.679, 0.8186], ["Ga", "2i", 0.103, 0.7824, 0.2499]], "relaxed_in": "r²SCAN", "before_relaxation": {"source": "a calculated one from the Alexandria database", "space_group": "P-1", "cell": {"a": 4.845, "b": 4.867, "c": 7.361, "alpha": 78.39, "beta": 76.3, "gamma": 71.54}, "sites": [["Pd", "2i", 0.03, 0.2721, 0.3855], ["Pd", "2i", 0.1967, 0.1966, 0.9945], ["Pd", "2i", 0.4644, 0.2288, 0.6013], ["Au", "2i", 0.4118, 0.6811, 0.8187], ["Ga", "2i", 0.1031, 0.7818, 0.2483]]}}, "values": {"formation_energy_eV_per_atom": -0.389, "energy_above_hull_meV_per_atom": 43, "cohesive_energy_eV_per_atom": 4.1, "band_gap_eV": 0.0, "states_at_fermi_level_per_eV_per_atom": 0.39, "unenhanced_sommerfeld_coefficient_mJ_per_K2_per_mol_of_atoms": 0.93, "density_g_per_cm3": 12.64, "volume_Å3_per_atom": 15.39, "magnetic_order": "none", "formation_energy_with_spin_orbit_eV_per_atom": -0.389, "band_gap_with_spin_orbit_eV": 0.0, "states_at_fermi_level_with_spin_orbit_per_eV_per_atom": 0.4, "dimensions_of_bonding": 3, "is_polar": false, "nearest_neighbours_Å": {"Pd–Ga": 2.5, "Au–Ga": 2.68}, "neighbours": {"Pd1": "3 Ga (1 at 2.56, 1 at 2.57 and 1 at 2.63 Å), 2 Au at 2.78 and 2.80 Å and 7 Pd at 2.79 to 2.93 Å [cuboctahedron]", "Pd2": "2 Ga at 2.50 and 2.51 Å (106° apart), 4 Au (1 at 2.81, 1 at 2.82 and 2 at 2.84 Å) and 5 Pd at 2.84 to 3.01 Å", "Pd3": "2 Ga at 2.54 and 2.69 Å, 7 Pd (2 at 2.79, 1 at 2.81 and 4 at 2.84 Å) and 3 Au (1 at 2.84, 1 at 2.86 and 1 at 2.95 Å) [cuboctahedron]", "Au": "3 Ga (1 at 2.68, 1 at 3.02 and 1 at 3.22 Å), 9 Pd at 2.78 to 2.95 Å and 1 Au at 2.99 Å", "Ga": "7 Pd at 2.50 to 2.69 Å and 3 Au (1 at 2.68, 1 at 3.02 and 1 at 3.22 Å)"}, "shortest_distances_of_other_pairs_Å": {"Ga–Ga": 4.0}, "lowest_mixture_of_other_formulas": [{"formula": "Pd2Ga", "space_group": "Pnma", "share_of_atoms": 0.6, "formation_energy_eV_per_atom": -0.645, "structure_is_from": "the Materials Project"}, {"formula": "PdAu", "space_group": "I4_1/amd", "share_of_atoms": 0.4, "formation_energy_eV_per_atom": -0.111, "structure_is_from": "our own calculations"}], "energy_above_that_mixture_meV_per_atom": 43}, "notes_on_the_results": {"notes": ["No lower state came from starting with parallel spins."]}, "run_times": {"relaxation_and_ground_state": ["The learned potential PET-MAD, first guess at the structure, which DFT may not use (10 atoms): 13 s on 4 vCPUs (AMD EPYC).", "r²SCAN single point (10 atoms, 75 k-points, spin-polarised): 32 s on 4 vCPUs (AMD EPYC).", "r²SCAN single point, 4 runs (10 atoms): from 7 s (224 k-points, light settings) to 21 s (660 k-points) on 16 vCPUs (AMD EPYC), summing to 51 s.", "r²SCAN relaxation, 2 runs (10 atoms, 5 steps): 19 s (256 k-points) and 38 s (660 k-points) on 16 vCPUs (AMD EPYC).", "r²SCAN single point with band energies (10 atoms, 320 k-points, bands at 804 k-points): 33 s on 16 vCPUs (AMD EPYC).", "r²SCAN single point with density of states (10 atoms, 120 k-points, 960-point k-mesh for the density of states): 17 s on 16 vCPUs (Intel Xeon).", "r²SCAN+SOC single point with density of states (10 atoms, 120 k-points, 960-point k-mesh for the density of states): 67 s on 16 vCPUs (AMD EPYC).", "Together these used 63 vCPU-minutes."]}}